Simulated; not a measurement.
{"subject": "Diffusion of Nb along the coincidence interface of Cu(111) with N-terminated WC-type TaN(0001)", "series": ["Solutes and the host's own atoms diffusing along the coincidence interface of Cu(111) with N-terminated WC-type TaN(0001), in which the moving element changes", "Diffusion of Nb along interfaces of Cu (fcc), in which the liner or cap changes"], "method": "Plane-wave PAW r²SCAN, at a cutoff of 510 eV, with no spin–orbit coupling, zero-point energy, tunnelling or entropy. The periodic cell has 147 sites and one defect, 8.8 Å from its images. Its size is fixed, as are the atoms at its second interface, 14.0 Å away through the Cu and 9.9 Å on the other side. The perfect crystal's cell has 108 sites, and meshes that are about as dense. A learned potential proposed the defect's forms and the hops between them, some of several atoms at once, from 4.5 Å into the Cu, where heights are negative, to 1.0 Å beyond the interface. The guest wasn't tried on the sites of the TaN or inside that, where it may lie lower. An optimiser of ours then relaxed on r²SCAN's forces the forms that might be lowest, and the forms and saddles of the lowest routes, aiming at 0.03 eV/Å, on 6 k-points and with a Gaussian smearing of 0.25 eV. It passed by those of the host's hops that the potential, corrected by the case's DFT results, put about 0.3 eV or more under their route's top. Hops in which atoms pass from site to site in a ring round the cell were left out. Each relaxed hop was traced from end to end, in steps that move no atom by more than about 1 Å, so a short one may have no points but its ends and its top. No frequencies were calculated. Each energy is a single point on 35 k-points, with a search for lower electronic states, extrapolated from a smearing of 0.15 eV. There the program solves a few k-points and interpolates to the rest, and the search's trials take a coarser mesh. The other methods are such single points on r²SCAN's deciding structures, on 35 k-points, scaled to their own volume of Cu: PBEsol (480 eV, lengths × 0.9964) and RPBE (480 eV, lengths × 1.0269). Lengths, charges and moments are r²SCAN's. A route is a chain of hops that carries Nb on without end, at least partly along the named direction, and its migration barrier is its highest point over that defect's lowest form. A guest and its vacancy or extra atom travel together, within about half the cell's width, so routes on which they part are left out. Each activation energy counts from the lowest state in its own cell, so where the interface binds the mover it can have a higher one than the crystal and still carry more. An activation energy adds the cost of forming that defect from the lowest state of Nb in the same cell, with the host's atoms taken from or given to the perfect crystal.", "known_errors": "In random cases without a gap, a second search, twice as hard and on another potential, changed the easiest direction's value by 0.03 eV on average (2% of the mean value), and by over 0.1 eV in 4 of 32, and the other direction's by 0.02 eV on average (1% of the mean value), and by over 0.1 eV in 3 of 32. In tests, mostly of metals' grain boundaries, a new search in a cell of about twice the area changed the easiest direction's value by 0.15 eV on average (8% of the mean value), and by over 0.1 eV in 7 of 12, and the other direction's by 0.13 eV on average (6% of the mean value), and by over 0.1 eV in 3 of 11. One ordered boundary or interface at 0 K isn't a real one, which is more disordered and has many routes.", "lab_check": "This sort missed its lab check, of activation energies along wires' interfaces. Differences between liners or caps were off by 0.39 eV, or 128% of their measured size. Real liners and caps are often amorphous, and ours are crystals.", "clean_interface": {"method": "r²SCAN", "surface_cells_of_wire_and_partner": [4, 3], "angle_between_their_shortest_lattice_vectors_deg": 30.0, "wire_strain_percent": 0, "partner_principal_strains_percent": [-0.6, -0.6], "wire_thickness_A": 14.0, "partner_thickness_A": 9.9, "wire_atoms_in_a_full_layer": 12, "wire_atoms_added_at_the_interface": 0, "wires_outer_layers": [{"atoms": 12, "spacing_from_the_partners_first_layer_A": 1.65}], "pairs_across_the_interface": {"Cu-N": {"shortest_A": 1.88, "within_2.44_A": {"pairs_per_nm2": 31.6, "mean_A": 2.1}}, "Cu-Ta": {"shortest_A": 2.92, "within_3.62_A": {"pairs_per_nm2": 40.6, "mean_A": 3.34}}}, "work_of_parting_one_layer_within_the_wire_J_m2": 3.32, "found_by": "learned potentials' searches over translations and the number of the wire's atoms, with the lowest forms relaxed in r²SCAN. The orientation and termination were chosen, and the interface was kept sharp."}, "doubts": ["Some of these results are doubtful; see the notes after them."], "in_the_perfect_crystal": [{"defect": "Nb on a site", "searched": {"PET-MAD": {"starts": 5, "forms": 1}, "r²SCAN": {"forms": 1}}, "forms": [{"form": "A", "Nb": {"neighbours_A": {"Cu": [2.59, 2.6, 2.6, 2.6, 2.6, 2.6, 2.6, 2.6, 2.6, 2.6, 2.6, 2.6]}, "next_atom_beyond_those_A": 3.57, "Voronoi_volume_A3": 12.4, "from_the_nearest_Cu_site_A": 0.0, "Bader_charge_e": 1.1, "moment_muB": 0.0}, "over_the_lowest_form_eV": {"r²SCAN": 0.0}}], "lowest_form_over_the_lowest_state_of_Nb_here_eV": {"r²SCAN": 0.0, "PBEsol": 0.0, "RPBE": 0.0}}, {"defect": "Nb in place of Cu, with one Cu vacancy", "searched": {"PET-MAD": {"starts": 20, "forms": 6, "paths": 27}, "r²SCAN": {"forms": 9, "paths": 2, "further_tops_looked_at": 2}}, "forms": [{"form": "A", "Nb": {"neighbours_A": {"Cu": [2.55, 2.55, 2.55, 2.55, 2.59, 2.59, 2.65, 2.65, 2.65, 2.65, 2.7]}, "next_atom_beyond_those_A": 3.37, "Voronoi_volume_A3": 13.7, "from_the_nearest_Cu_site_A": 0.19, "Bader_charge_e": 1.12, "moment_muB": 0.0}, "emptiest_Cu_site_before_it_was_emptied": {"neighbours_A": {"Cu": [2.53, 2.53, 2.53, 2.53, 2.53, 2.53, 2.53, 2.53, 2.53, 2.53, 2.53, 2.53]}, "next_atom_beyond_those_A": 3.58, "Voronoi_volume_A3": 11.4}, "nearest_atom_to_that_site_now_A": 2.34, "Nb_to_that_A": 2.34, "over_the_lowest_form_eV": {"r²SCAN": 0.0}}, {"form": "B", "Nb": {"neighbours_A": {"Cu": [2.59, 2.59, 2.59, 2.59, 2.6, 2.6, 2.6, 2.6, 2.6, 2.6, 2.61, 2.61]}, "next_atom_beyond_those_A": 3.55, "Voronoi_volume_A3": 12.4, "from_the_nearest_Cu_site_A": 0.02, "Bader_charge_e": 1.1, "moment_muB": 0.0}, "emptiest_Cu_site_before_it_was_emptied": {"neighbours_A": {"Cu": [2.53, 2.53, 2.53, 2.53, 2.53, 2.53, 2.53, 2.53, 2.53, 2.53, 2.53, 2.53]}, "next_atom_beyond_those_A": 3.58, "Voronoi_volume_A3": 11.4}, "nearest_atom_to_that_site_now_A": 2.45, "Nb_to_that_A": 4.36, "over_the_lowest_form_eV": {"r²SCAN": 0.03}}, {"form": "C", "Nb": {"neighbours_A": {"Cu": [2.59, 2.59, 2.6, 2.6, 2.6, 2.6, 2.6, 2.6, 2.6, 2.6, 2.6, 2.61]}, "next_atom_beyond_those_A": 3.56, "Voronoi_volume_A3": 12.4, "from_the_nearest_Cu_site_A": 0.01, "Bader_charge_e": 1.1, "moment_muB": 0.0}, "emptiest_Cu_site_before_it_was_emptied": {"neighbours_A": {"Cu": [2.53, 2.53, 2.53, 2.53, 2.53, 2.53, 2.53, 2.53, 2.53, 2.53, 2.53, 2.53]}, "next_atom_beyond_those_A": 3.58, "Voronoi_volume_A3": 11.4}, "nearest_atom_to_that_site_now_A": 2.48, "Nb_to_that_A": 6.68, "over_the_lowest_form_eV": {"r²SCAN": 0.04}}, {"form": "D", "Nb": {"neighbours_A": {"Cu": [2.59, 2.59, 2.59, 2.59, 2.59, 2.59, 2.59, 2.59, 2.59, 2.59, 2.59, 2.6]}, "next_atom_beyond_those_A": 3.56, "Voronoi_volume_A3": 12.3, "from_the_nearest_Cu_site_A": 0.0, "Bader_charge_e": 1.09, "moment_muB": 0.0}, "emptiest_Cu_site_before_it_was_emptied": {"neighbours_A": {"Cu": [2.53, 2.53, 2.53, 2.53, 2.53, 2.53, 2.53, 2.53, 2.53, 2.53, 2.53, 2.53]}, "next_atom_beyond_those_A": 3.58, "Voronoi_volume_A3": 11.4}, "nearest_atom_to_that_site_now_A": 2.48, "Nb_to_that_A": 3.58, "over_the_lowest_form_eV": {"r²SCAN": 0.12}}], "lowest_form_over_the_lowest_state_of_Nb_here_eV": {"r²SCAN": 1.08, "PBEsol": 1.19, "RPBE": 0.96}, "main_hops": [{"hop": 1, "between_forms": ["A", "A"], "atoms_that_move_A": [["Nb", 2.15]], "Nb_at_the_top": {"neighbours_A": {"Cu": [2.45, 2.45, 2.45, 2.45, 2.76, 2.77, 2.77, 2.77]}, "next_atom_beyond_those_A": 3.27, "Voronoi_volume_A3": 15.2, "Bader_charge_e": 1.15, "moment_muB": 0.0}, "top_over_its_two_ends_eV": {"r²SCAN": [0.59, 0.59]}, "top_over_the_lowest_form_eV": {"r²SCAN": 0.59}}, {"hop": 2, "between_forms": ["A", "B"], "atoms_that_move_A": [["Cu", 2.43]], "Cu_at_the_top": {"neighbours_A": {"Cu": [2.34, 2.34, 2.34, 2.34]}, "next_atom_beyond_those_A": 2.68, "Voronoi_volume_A3": 14.4, "Bader_charge_e": 0.05, "moment_muB": 0.0}, "top_over_its_two_ends_eV": {"r²SCAN": [0.7, 0.67]}, "top_over_the_lowest_form_eV": {"r²SCAN": 0.7}}], "lowest_route_in_any_direction": {"hops_in_a_repeat": 7, "repeat_A": 2.53, "highest_hop": 2, "migration_barrier_eV": {"r²SCAN": 0.7, "PBEsol": 0.71, "RPBE": 0.63}}}, {"defect": "Nb as an interstitial, or on a site beside an interstitial Cu atom", "not_calculated": "The learned potential put this defect's forms, and any routes that it found, over 1 eV above another's."}], "at_the_interface": [{"defect": "Nb on a site", "searched": {"PET-MAD": {"starts": 20, "forms": 4}, "r²SCAN": {"forms": 1}}, "forms": [{"form": "A", "Nb": {"height_A": -0.33, "neighbours_A": {"N": [1.99, 2.0, 2.09]}, "next_atom_beyond_those_A": 2.58, "Voronoi_volume_A3": 11.2, "from_the_nearest_Cu_site_A": 0.83, "Bader_charge_e": 1.79, "moment_muB": 0.0}, "over_the_lowest_form_eV": {"r²SCAN": 0.0}}], "lowest_form_over_the_lowest_state_of_Nb_here_eV": {"r²SCAN": 0.0, "PBEsol": 0.0, "RPBE": 0.1}}, {"defect": "Nb in place of Cu, with one Cu vacancy", "searched": {"PET-MAD": {"starts": 96, "forms": 58, "paths": 123}, "r²SCAN": {"forms": 21, "paths": 14, "further_tops_looked_at": 8}}, "forms": [{"form": "A", "Nb": {"height_A": -0.33, "neighbours_A": {"N": [1.97, 1.97, 2.08]}, "next_atom_beyond_those_A": 2.53, "Voronoi_volume_A3": 12.2, "from_the_nearest_Cu_site_A": 0.82, "Bader_charge_e": 1.85, "moment_muB": 0.0}, "emptiest_Cu_site_before_it_was_emptied": {"height_A": -0.77, "neighbours_A": {"N": [2.13, 2.14]}, "next_atom_beyond_those_A": 2.48, "Voronoi_volume_A3": 10.9}, "nearest_atom_to_that_site_now_A": 2.16, "Nb_to_that_A": 2.28, "over_the_lowest_form_eV": {"r²SCAN": 0.0}}, {"form": "B", "Nb": {"height_A": -0.32, "neighbours_A": {"N": [1.99, 1.99, 2.06]}, "next_atom_beyond_those_A": 2.58, "Voronoi_volume_A3": 11.5, "from_the_nearest_Cu_site_A": 0.87, "Bader_charge_e": 1.82, "moment_muB": -0.0}, "emptiest_Cu_site_before_it_was_emptied": {"height_A": -0.77, "neighbours_A": {"N": [2.13, 2.14]}, "next_atom_beyond_those_A": 2.48, "Voronoi_volume_A3": 10.9}, "nearest_atom_to_that_site_now_A": 1.95, "Nb_to_that_A": 4.74, "host_atoms_well_off_their_sites": 1, "over_the_lowest_form_eV": {"r²SCAN": 0.06}}, {"form": "C", "Nb": {"height_A": -2.89, "neighbours_A": {"Cu": [2.54, 2.55, 2.55, 2.58, 2.59, 2.61, 2.66, 2.66, 2.67, 2.69, 2.71]}, "next_atom_beyond_those_A": 3.23, "Voronoi_volume_A3": 13.8, "from_the_nearest_Cu_site_A": 0.22, "Bader_charge_e": 1.16, "moment_muB": -0.0}, "emptiest_Cu_site_before_it_was_emptied": {"height_A": -2.9, "neighbours_A": {"Cu": [2.42, 2.5, 2.5, 2.51, 2.51, 2.52, 2.53, 2.55, 2.56, 2.56, 2.56, 2.6]}, "next_atom_beyond_those_A": 3.54, "Voronoi_volume_A3": 11.4}, "nearest_atom_to_that_site_now_A": 2.3, "Nb_to_that_A": 2.3, "over_the_lowest_form_eV": {"r²SCAN": 3.93}}, {"form": "D", "Nb": {"height_A": -2.94, "neighbours_A": {"Cu": [2.52, 2.52, 2.53, 2.55, 2.57, 2.61, 2.64, 2.64, 2.7, 2.71, 2.73]}, "next_atom_beyond_those_A": 3.3, "Voronoi_volume_A3": 13.8, "from_the_nearest_Cu_site_A": 0.21, "Bader_charge_e": 1.15, "moment_muB": -0.0}, "emptiest_Cu_site_before_it_was_emptied": {"height_A": -2.84, "neighbours_A": {"Cu": [2.51, 2.51, 2.51, 2.53, 2.53, 2.53, 2.55, 2.55, 2.55, 2.56, 2.56, 2.56]}, "next_atom_beyond_those_A": 3.46, "Voronoi_volume_A3": 11.5}, "nearest_atom_to_that_site_now_A": 2.31, "Nb_to_that_A": 2.31, "over_the_lowest_form_eV": {"r²SCAN": 4.03}}], "lowest_form_over_the_lowest_state_of_Nb_here_eV": {"r²SCAN": 0.0, "PBEsol": 0.14, "RPBE": 0.0}, "main_hops": [{"hop": 1, "between_forms": ["one that isn't listed", "one that isn't listed"], "atoms_that_move_A": [["Nb", 2.03]], "Nb_at_the_top": {"height_A": -2.88, "neighbours_A": {"Cu": [2.43, 2.44, 2.45, 2.46]}, "next_atom_beyond_those_A": 2.75, "Voronoi_volume_A3": 15.1, "Bader_charge_e": 1.17, "moment_muB": -0.0}, "top_over_the_lowest_form_eV": {"r²SCAN": 4.49}}, {"hop": 2, "between_forms": ["one that isn't listed", "one that isn't listed"], "atoms_that_move_A": [["Cu", 2.25]], "Cu_at_the_top": {"height_A": -1.71, "neighbours_A": {"Cu": [2.32, 2.33, 2.34, 2.4, 2.6, 2.73, 2.8, 2.81], "N": [2.65]}, "next_atom_beyond_those_A": 3.08, "Voronoi_volume_A3": 13.5, "Bader_charge_e": 0.09, "moment_muB": 0.0}, "top_over_the_lowest_form_eV": {"r²SCAN": 4.52}}, {"hop": 3, "between_forms": ["C", "D"], "atoms_that_move_A": [["Nb", 2.1]], "Nb_at_the_top": {"height_A": -2.92, "neighbours_A": {"Cu": [2.43, 2.44, 2.46, 2.49, 2.68, 2.73, 2.76, 2.82]}, "next_atom_beyond_those_A": 3.19, "Voronoi_volume_A3": 15.1, "Bader_charge_e": 1.18, "moment_muB": -0.0}, "top_over_its_two_ends_eV": {"r²SCAN": [0.62, 0.52]}, "top_over_the_lowest_form_eV": {"r²SCAN": 4.55}}], "lowest_route_along_[-101]": {"hops_in_a_repeat": 18, "repeat_A": {"[-101]": 5.06, "[1-21]": 0.0}, "highest_hop": 3}, "lowest_route_along_[1-21]": {"hops_in_a_repeat": 18, "repeat_A": {"[-101]": 2.53, "[1-21]": 4.38}, "highest_hop": 3}}, {"defect": "Nb as an interstitial, or on a site beside an interstitial Cu atom", "not_calculated": "The learned potential put this defect's forms, and any routes that it found, over 1 eV above another's."}], "result": {"in the perfect crystal": {"carried_in_r²SCAN_by": "Nb in place of Cu, with one Cu vacancy", "activation_energy_eV": {"r²SCAN": 1.78, "PBEsol": 1.9, "RPBE": 1.59}}, "along [-101]": {"carried_in_r²SCAN_by": "Nb in place of Cu, with one Cu vacancy"}, "along [1-21]": {"carried_in_r²SCAN_by": "Nb in place of Cu, with one Cu vacancy"}, "segregation_energy_eV_negative_if_bound": {"r²SCAN": -2.95, "PBEsol": -2.91, "RPBE": -3.07}, "with_the_segregation_energy_counted": {"about": "That difference plus the segregation energy is the change in the activation energy of the flux of Nb, while it's dilute and in equilibrium with the perfect crystal. A strongly bound one soon fills its sites, and then gains less."}, "log10_rates": {"about": "The common logarithm of (kT/h) exp(−E/kT), per second, with that activation energy as E. The prefactor is assumed, and entropies and correlation are left out, so it may be off by a few powers of ten.", "at_100_C": {"perfect crystal": {"r²SCAN": -11.2, "PBEsol": -12.8, "RPBE": -8.6, "spread": 4.2}}, "at_400_C": {"perfect crystal": {"r²SCAN": -0.2, "PBEsol": -1.1, "RPBE": 1.2, "spread": 2.3}}}}, "structures": {"of": "Nb in place of Cu, with one Cu vacancy, at the interface, relaxed in r²SCAN", "cell_A": [[7.5849, 4.3791, 0.0], [-7.5849, 4.3791, 0.0], [0.0, 0.0, 23.9352]], "interface_at_z_A": 11.97, "symbols": "Ta Ta Ta N N N Ta Ta Ta N N N Ta Ta Ta N N N Cu Cu Cu Cu Cu Cu Cu Cu Cu Cu Cu Cu N N N Ta Ta Ta N N N Ta Ta Ta N N N N N N Ta Ta Ta N N N Ta Ta Ta N N N N N N Ta Ta Ta N N N Ta Ta Ta N N N Cu Cu Cu Cu Cu Cu Cu Cu Cu Cu Cu Cu Cu Cu Cu Cu Cu Cu Cu Cu Cu Cu Cu Cu Cu Cu Cu Cu Cu Cu Cu Cu Cu Cu Cu Cu Cu Cu Cu Cu Cu Cu Cu Cu Cu Cu Cu Cu Cu Cu Cu Cu Cu Cu Cu Cu Cu Cu Cu Cu Cu Cu Cu Cu Cu Cu Cu Cu Cu Cu Nb", "lowest_form_A": [[-1.68, 2.92, 19.83], [3.37, 0.01, 19.83], [0.84, 1.46, 19.83], [1.68, 2.92, 20.98], [1.68, 0.0, 21.09], [-0.84, 1.46, 21.1], [-4.21, 7.3, 19.83], [0.84, 4.39, 19.83], [-1.69, 5.84, 19.83], [-0.84, 7.3, 20.98], [-0.84, 4.38, 21.09], [-3.37, 5.84, 21.1], [0.85, 7.3, 19.83], [5.9, 4.39, 19.83], [3.37, 5.84, 19.83], [4.21, 7.3, 20.98], [4.21, 4.38, 21.09], [1.68, 5.84, 21.1], [1.68, 2.92, 22.86], [2.97, 0.68, 22.65], [0.45, 0.78, 22.65], [-0.9, 2.92, 22.65], [-0.84, 7.3, 22.86], [0.45, 5.06, 22.65], [-2.08, 5.16, 22.65], [-3.43, 7.3, 22.65], [4.21, 7.3, 22.86], [5.5, 5.06, 22.65], [2.98, 5.16, 22.65], [1.63, 7.3, 22.65], [1.72, 2.82, 12.72], [1.7, -0.06, 12.75], [-0.85, 1.44, 12.79], [-1.67, 2.9, 13.99], [3.38, -0.05, 14.09], [0.82, 1.43, 14.02], [1.69, 2.89, 15.5], [1.68, -0.02, 15.52], [-0.84, 1.44, 15.5], [3.37, 2.9, 16.93], [3.37, -0.02, 16.94], [0.84, 1.44, 16.92], [1.68, 2.91, 18.34], [1.68, -0.01, 18.35], [-0.84, 1.45, 18.34], [-0.84, 7.26, 12.84], [-0.85, 4.37, 12.76], [-3.35, 5.77, 12.76], [-4.2, 7.28, 14.04], [0.85, 4.34, 14.0], [-1.67, 5.81, 14.04], [-0.84, 7.28, 15.51], [-0.83, 4.36, 15.5], [-3.37, 5.82, 15.52], [0.84, 7.28, 16.93], [0.84, 4.36, 16.92], [-1.68, 5.82, 16.93], [-0.84, 7.29, 18.34], [-0.84, 4.37, 18.34], [-3.37, 5.83, 18.35], [4.2, 7.28, 12.86], [4.19, 4.36, 12.78], [1.7, 5.82, 12.77], [0.84, 7.26, 14.03], [5.9, 4.35, 13.97], [3.36, 5.8, 14.02], [4.22, 7.27, 15.52], [4.22, 4.36, 15.5], [1.68, 5.81, 15.5], [5.9, 7.28, 16.92], [5.9, 4.36, 16.92], [3.37, 5.82, 16.93], [4.22, 7.29, 18.34], [4.22, 4.37, 18.34], [1.68, 5.83, 18.34], [2.95, 2.24, 0.84], [4.22, 0.08, 0.82], [1.68, 0.07, 0.77], [0.39, 2.26, 0.84], [-0.85, 1.59, 2.9], [-2.11, 3.78, 2.87], [0.41, 3.79, 2.86], [1.67, 1.59, 2.87], [0.42, 0.93, 4.93], [-0.86, 3.12, 4.93], [1.68, 3.12, 4.92], [2.94, 0.93, 4.94], [1.68, 0.26, 7.0], [0.41, 2.45, 6.97], [2.94, 2.45, 6.98], [4.19, 0.27, 7.01], [0.35, 3.99, 8.97], [1.66, 1.8, 9.05], [-2.15, 3.99, 9.04], [1.6, 3.47, 10.88], [-0.82, 1.81, 9.07], [-0.88, 3.31, 11.1], [0.42, 6.62, 0.84], [1.7, 4.46, 0.82], [-0.85, 4.45, 0.77], [-2.14, 6.64, 0.84], [-3.38, 5.97, 2.89], [-4.64, 8.17, 2.87], [-2.12, 8.17, 2.87], [-0.86, 5.97, 2.88], [-2.13, 5.31, 4.93], [-3.38, 7.5, 4.93], [-0.85, 7.5, 4.94], [0.4, 5.31, 4.93], [-0.88, 4.65, 6.96], [-2.13, 6.82, 7.0], [0.41, 6.82, 7.02], [1.67, 4.66, 6.97], [-2.08, 8.37, 9.0], [-0.86, 6.15, 9.06], [-3.42, 6.19, 9.12], [-4.64, 8.38, 8.98], [-0.86, 7.63, 10.99], [0.36, 5.48, 11.23], [-2.18, 5.5, 11.12], [-3.35, 7.89, 11.0], [5.48, 6.62, 0.84], [6.75, 4.46, 0.83], [4.21, 4.45, 0.77], [2.92, 6.64, 0.84], [1.68, 5.98, 2.9], [0.42, 8.16, 2.88], [2.94, 8.17, 2.88], [4.2, 5.97, 2.88], [2.94, 5.31, 4.93], [1.68, 7.5, 4.96], [4.2, 7.5, 4.94], [5.47, 5.31, 4.93], [4.21, 4.64, 6.97], [2.94, 6.83, 7.04], [5.46, 6.83, 7.01], [6.75, 4.65, 6.98], [2.92, 8.39, 9.12], [4.24, 6.12, 9.1], [1.67, 6.14, 9.12], [0.42, 8.38, 9.05], [4.21, 7.62, 11.01], [5.74, 5.48, 11.15], [2.96, 5.54, 11.21], [1.59, 7.61, 11.08], [2.62, 1.28, 11.64]], "top_of_the_easiest_route_A": [[-1.68, 2.92, 19.83], [3.37, 0.01, 19.83], [0.84, 1.46, 19.83], [1.68, 2.92, 20.98], [1.68, 0.0, 21.09], [-0.84, 1.46, 21.1], [-4.21, 7.3, 19.83], [0.84, 4.39, 19.83], [-1.69, 5.84, 19.83], [-0.84, 7.3, 20.98], [-0.84, 4.38, 21.09], [-3.37, 5.84, 21.1], [0.85, 7.3, 19.83], [5.9, 4.39, 19.83], [3.37, 5.84, 19.83], [4.21, 7.3, 20.98], [4.21, 4.38, 21.09], [1.68, 5.84, 21.1], [1.68, 2.92, 22.86], [2.97, 0.68, 22.65], [0.45, 0.78, 22.65], [-0.9, 2.92, 22.65], [-0.84, 7.3, 22.86], [0.45, 5.06, 22.65], [-2.08, 5.16, 22.65], [-3.43, 7.3, 22.65], [4.21, 7.3, 22.86], [5.5, 5.06, 22.65], [2.98, 5.16, 22.65], [1.63, 7.3, 22.65], [1.68, 2.92, 12.86], [1.68, 0.0, 12.75], [-0.85, 1.46, 12.77], [-1.69, 2.92, 14.05], [3.37, 0.01, 14.02], [0.84, 1.46, 14.01], [1.68, 2.92, 15.51], [1.68, 0.0, 15.5], [-0.84, 1.46, 15.51], [3.37, 2.92, 16.92], [3.37, 0.0, 16.92], [0.84, 1.46, 16.92], [1.68, 2.92, 18.34], [1.68, 0.0, 18.34], [-0.84, 1.46, 18.35], [-0.85, 7.3, 12.86], [-0.85, 4.39, 12.79], [-3.38, 5.84, 12.76], [-4.22, 7.3, 14.01], [0.84, 4.38, 14.02], [-1.69, 5.84, 14.02], [-0.84, 7.3, 15.51], [-0.84, 4.38, 15.52], [-3.37, 5.84, 15.5], [0.84, 7.3, 16.92], [0.84, 4.38, 16.93], [-1.69, 5.84, 16.93], [-0.84, 7.3, 18.34], [-0.84, 4.38, 18.35], [-3.37, 5.84, 18.34], [4.21, 7.3, 12.88], [4.2, 4.39, 12.75], [1.67, 5.84, 12.76], [0.84, 7.3, 14.01], [5.89, 4.39, 14.01], [3.36, 5.84, 14.01], [4.21, 7.3, 15.52], [4.21, 4.38, 15.5], [1.68, 5.84, 15.5], [5.9, 7.3, 16.93], [5.9, 4.38, 16.92], [3.37, 5.84, 16.92], [4.21, 7.3, 18.34], [4.21, 4.38, 18.34], [1.68, 5.84, 18.34], [2.96, 2.17, 0.83], [4.23, 0.02, 0.84], [1.69, -0.0, 0.76], [0.4, 2.19, 0.83], [-0.84, 1.46, 2.89], [-2.1, 3.65, 2.88], [0.42, 3.66, 2.87], [1.7, 1.45, 2.85], [0.44, 0.68, 4.86], [-0.84, 2.92, 4.92], [1.74, 2.94, 4.86], [2.96, 0.73, 4.94], [1.7, -0.03, 6.97], [0.54, 2.13, 6.78], [3.01, 2.21, 6.99], [4.19, 0.02, 7.02], [1.9, 1.36, 9.02], [-2.33, 3.81, 9.1], [1.65, 2.93, 10.95], [2.98, 0.7, 11.18], [0.45, 0.84, 11.13], [-1.02, 2.96, 11.38], [0.43, 6.54, 0.84], [1.71, 4.39, 0.84], [-0.84, 4.38, 0.77], [-2.12, 6.57, 0.84], [-3.36, 5.84, 2.9], [-4.6, 8.04, 2.86], [-2.09, 8.03, 2.89], [-0.84, 5.82, 2.89], [-2.1, 5.11, 4.96], [-3.33, 7.3, 4.95], [-0.82, 7.29, 4.96], [0.43, 5.1, 4.97], [-0.83, 4.35, 7.04], [-2.06, 6.58, 7.02], [0.44, 6.57, 7.05], [1.65, 4.34, 7.06], [-2.08, 8.09, 9.05], [-0.78, 5.76, 9.08], [-3.31, 5.97, 9.14], [-4.64, 8.08, 9.07], [-0.84, 7.31, 10.98], [0.43, 5.01, 11.17], [-2.1, 5.21, 11.21], [-3.41, 7.36, 11.21], [5.48, 6.55, 0.84], [6.76, 4.39, 0.84], [4.22, 4.38, 0.77], [2.93, 6.57, 0.84], [1.7, 5.82, 2.91], [0.44, 8.0, 2.86], [2.95, 8.03, 2.88], [4.22, 5.84, 2.89], [2.97, 5.1, 4.96], [1.71, 7.28, 4.95], [4.22, 7.3, 4.96], [5.5, 5.12, 4.96], [4.24, 4.39, 7.01], [2.96, 6.52, 7.03], [5.52, 6.59, 7.04], [6.77, 4.44, 7.02], [2.86, 7.93, 9.07], [4.31, 5.84, 9.07], [1.66, 5.78, 9.14], [0.39, 8.14, 9.07], [4.16, 7.29, 11.01], [5.57, 5.12, 11.12], [2.97, 5.16, 11.19], [1.6, 7.29, 11.2], [-0.21, 2.62, 9.05]]}, "notes_on_the_results": {"doubts": ["For Nb on a site, at the interface: in its lowest form the two sides have sheared by 0.4 Å, which one defect couldn't do to a wide interface, so its energy depends on the cell's coverage.", "For Nb in place of Cu, with one Cu vacancy, at the interface: in this narrow cell it can travel through its periodic image, by a closed row of displaced atoms or by leaving a part of itself behind, which is no lone defect's route. Such forms, and the hops whose proposed paths do so, were set aside. "]}, "run_times": ["search for forms and paths on the learned potential PET-MAD, 20 runs (107 to 147 atoms): 1 to 3,282 s each on 8 vCPUs (AMD EPYC, AMD EPYC 9755, Intel Xeon).", "search for forms and paths on the learned potential PET-MAD, 3 runs (146 to 148 atoms): 743 to 6,209 s each on 16 vCPUs (AMD EPYC 9755, Intel Xeon Platinum 8375C).", "force constants on the learned potential PET-MAD, from which DFT's optimiser starts, 15 runs (146 to 147 atoms): 62 to 331 s each on 8 vCPUs (AMD EPYC 9755).", "r²SCAN relaxations of forms, paths and saddles in the DFT code, 20 runs (146 to 147 atoms): 15 to 420 s each on one H100.", "r²SCAN single point, with a search for lower electronic states, in the DFT code, 16 runs (107 to 147 atoms): 30 to 49 s each on one H100.", "PBEsol stresses of the perfect crystal, for its lattice, in the DFT code (1 atoms): 4 s on 16 vCPUs (AMD EPYC).", "PBEsol single point, with a search for lower electronic states, in the DFT code, 10 runs (107 to 147 atoms): 22 to 49 s each on one H100.", "RPBE stresses of the perfect crystal, for its lattice, in the DFT code (1 atoms): 5 s on 16 vCPUs (AMD EPYC).", "RPBE single point, with a search for lower electronic states, in the DFT code, 10 runs (107 to 147 atoms): 26 to 40 s each on one H100.", "r²SCAN single point, with a search for lower electronic states, in the DFT code (147 atoms): 881 s on 16 vCPUs (AMD EPYC).", "PBEsol single point, with a search for lower electronic states, in the DFT code (147 atoms): 477 s on 16 vCPUs (AMD EPYC).", "RPBE single point, with a search for lower electronic states, in the DFT code (147 atoms): 590 s on 16 vCPUs (AMD EPYC).", "r²SCAN relaxations of forms, paths and saddles in the DFT code, 12 runs (107 to 108 atoms): 292 to 774 s each on 16 vCPUs (AMD EPYC 9755, Intel Xeon 6975P-C)."]}